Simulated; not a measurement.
{"series": "Exchange of hydroxide, oxide or water for C₃H₄O₄, to give Mo(VI) with n × malonate, at a net charge of 0", "what_changes": "the number of ligands, n", "about": "These values are gathered from the members' own records, and the series may have further members that aren't given here. A pair of members is compared in the methods that have both. The methods disagree on it if two put it in opposite orders, each by more than any stated margin, and it's otherwise too close to tell if one is within that margin. Signs are counted likewise. A percentage is null where the mean size is within the margin. Agreement between methods doesn't show that they're right.", "quantities": [{"quantity": "log₁₀ K of exchange, with 12 outer waters", "methods_and_checks": ["Single points in def2-TZVPD and SMD water, with any CCSD(T) in a local approximation (DLPNO) and near its basis limit, on B3LYP-D4's structures and vibrations of the lowest forms that a learned potential proposed, at 25 °C. Any CCSD(T) has ωB97M-V's outer waters. All methods share their arrangements, which scatter by about 6 kJ/mol a solute, so small differences between members may be chance. We found too few measured constants of this sort to check it. As a rough guide, this is the check of our binding constants. Against 553 binding constants that were measured, or follow from measured constants, ωB97M-V's values with 12 outer waters were 2.5 powers of ten off on average (50% of their mean size), with a mean error of +1.8.", {"for": ["n = 1"], "about": "The local approximation can err more for a metal's oxo ions than for other species. On seven such reactions it was within 0.04 eV of canonical CCSD(T) for four, and off by 1.0, 2.2 and 2.3 powers of ten for the rest, the last being for HMnO₄'s pKa with no outer waters, which it puts at −2.0 against the canonical −4.3 (about 50% off)."}], "members": [{"member": "n = 1", "note": "[MoO₂(OH)₂(H₂O)] + C₃H₄O₄ ⇌ [MoO₂(C₃H₃O₄)(OH)(H₂O)] + H₂O.", "ωB97M-V": 3.1, "PBE0-D3(BJ)": 1.6, "r²SCAN-D4": 2.5}, {"member": "n = 2", "note": "[MoO₂(C₃H₃O₄)(OH)(H₂O)] + C₃H₄O₄ ⇌ [MoO₂(C₃H₃O₄)₂(H₂O)] + H₂O. Its record lists a doubt.", "ωB97M-V": 1.0, "PBE0-D3(BJ)": -1.1, "r²SCAN-D4": -1.3}]}, {"quantity": "log₁₀ K of exchange, with no outer waters", "methods_and_checks": ["Single points in def2-TZVPD and SMD water, with any CCSD(T) in a local approximation (DLPNO) and near its basis limit, on B3LYP-D4's structures and vibrations of the lowest forms that a learned potential proposed, at 25 °C. Each species' form was chosen by ωB97M-V, allowing for outer waters, and so needn't be its lowest without them, or in another method. We found too few measured constants of this sort to check it. As a rough guide, this is the check of our binding constants. Against 553 binding constants that were measured, or follow from measured constants, ωB97M-V's values with no outer waters were 9.3 powers of ten off on average (185% of their mean size), with a mean error of +9.3.", {"for": ["n = 1"], "about": "The local approximation can err more for a metal's oxo ions than for other species. On seven such reactions it was within 0.04 eV of canonical CCSD(T) for four, and off by 1.0, 2.2 and 2.3 powers of ten for the rest, the last being for HMnO₄'s pKa with no outer waters, which it puts at −2.0 against the canonical −4.3 (about 50% off)."}], "members": [{"member": "n = 1", "note": "[MoO₂(OH)₂(H₂O)] + C₃H₄O₄ ⇌ [MoO₂(C₃H₃O₄)(OH)(H₂O)] + H₂O.", "ωB97M-V": 0.1, "PBE0-D3(BJ)": -0.7, "r²SCAN-D4": 0.2, "LC-ωPBE-D3(BJ)": 0.0}, {"member": "n = 2", "note": "[MoO₂(C₃H₃O₄)(OH)(H₂O)] + C₃H₄O₄ ⇌ [MoO₂(C₃H₃O₄)₂(H₂O)] + H₂O. Its record lists a doubt.", "ωB97M-V": -2.0, "r²SCAN-D4": -1.7, "LC-ωPBE-D3(BJ)": -1.3}]}, {"quantity": "the product's shortest bond from the centre to that ligand, in Å", "methods_and_checks": ["B3LYP-D4 in C-PCM water, with no outer waters. Each species' form was chosen by ωB97M-V, allowing for outer waters, and so needn't be its lowest without them, or in another method."], "members": [{"member": "n = 1", "note": "In [MoO₂(C₃H₃O₄)(OH)(H₂O)].", "B3LYP-D4": 2.141}, {"member": "n = 2", "note": "In [MoO₂(C₃H₃O₄)₂(H₂O)].", "B3LYP-D4": 1.968}]}]}